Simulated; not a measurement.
{"formula": "Ti2Ta", "space_group": "P6/mmm", "property": "orbital make-up of the electronic states", "method": {"name": "r²SCAN, with Löwdin's projections of the states", "program": "our DFT code", "known_error": "In our tests on 61 crystals, our DFT code and VASP agreed within 0.05 eV on a centre and 1 point on a share nine times in ten, but another choice of orbitals often changes a share by 10 to 60% of itself, and typically moves a centre by 0.1 eV, or by 0.3 for an early metal's d and 0.7 for a metal's p."}, "notes": ["Our DFT code projects the states on free atoms' orbitals, made orthogonal by Löwdin's method, and our own script averages over energy, so counts and shares are approximate.", "A shell's centre is the mean energy of the middle 80% of its filled states, over all its element's atoms, and its marks are the means around their 10% and 90% points. Its count includes its share of the bonds, so a formally empty shell has one too.", "Energies are from the Fermi level, and states are counted down to −17 eV. A shell may have gaps between its marks, so its centre is a mean and needn't be a level. Weight in a distant band can pull a mark far out, and the centre too.", "Densities of states are of both spins, and are converged to about 5%, except beside narrow peaks and in dips. Those at the Fermi level are averaged over about 0.1 eV, so beside a steep edge they take in its tail.", "The rest of the states lies in shells that aren't named, such as most elements' outer s, or in no orbital, as between the atoms. Most metals' empty p shells aren't projected on, so their neighbours' counts and shares take in part of that weight.", "These states are calculated without spin–orbit coupling, which would split Ta 5d.", "The remaining notes are on the crystal's structure and ground state.", "r²SCAN can give a metal moments that are too large, or that the real one lacks, and can choose the wrong order."], "values": {"filled_shells": {"Ti 3d": {"electrons_per_atom": 2.9, "centre_eV": -1.45, "lower_mark_eV": -3.0, "upper_mark_eV": -0.4}, "Ta 5d": {"electrons_per_atom": 4.1, "centre_eV": -1.84, "lower_mark_eV": -3.2, "upper_mark_eV": -0.5}}, "states_at_the_fermi_level_per_eV_per_atom": 0.76, "mean_states_per_eV_per_atom_in_ranges_from_the_fermi_level": {"−1.5 to 0 eV": 1.26, "−0.3 to 0 eV": 0.92, "0 to 0.3 eV": 0.96, "0 to 1.5 eV": 1.35}, "shares_at_the_fermi_level_percent": {"Ti 3d": 51, "Ta 5d": 38, "the rest": 11}, "states_at_the_fermi_level_per_eV_per_atom_of_its_element": {"Ti 3d": 0.58, "Ta 5d": 0.87}}, "structure": {"cell": {"a": 4.731, "c": 2.734}, "sites": [["Ti", "2c", "1/3", "2/3", 0], ["Ta", "1b", 0, 0, 0.5]], "relaxed_in": "r²SCAN", "starting_structure": "a calculated one from the Alexandria database"}, "ground_state": {"method": "r²SCAN", "program": "our DFT code", "energy_above_hull_meV_per_atom": 51, "magnetic_order": "antiferromagnetic"}, "notes_on_the_results": {"notes": ["Within 1.5 eV of the Fermi level the density of states, per eV and atom and averaged over about 0.1 eV, is highest (2.36) at +1.35 eV. Within 1.5 eV of the Fermi level it is lowest (0.75) at −0.05 eV."]}, "run_times": {"this_property": ["Our DFT code, r²SCAN single point with density of states (3 atoms, 1,053 k-points, 6,144-point k-mesh for the density of states, spin-polarised): 63 s on 4 vCPUs (Intel Xeon)."]}}